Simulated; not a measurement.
{"formula": "VCrC", "space_group": "Fdd2", "property": "altermagnetism and spin splitting", "method": {"name": "r²SCAN", "program": "The DFT code and BoltzTraP2 26.3.1", "known_error": "Its classing of a given order agreed with a second analysis for all 137 antiferromagnets in our tests, and r²SCAN overstated the largest splitting by 40% in the one metal that we set against photoemission (Yang et al., arXiv:2405.12575)."}, "notes": ["The remaining notes are on the crystal's structure and ground state.", "r²SCAN puts the magnetic metals Cr, Fe and Co too low in energy beside many of their compounds, so one that has been made can seem unstable, most of all where that element is among its competing phases.", "r²SCAN can give a metal moments that are too large, or that the real one lacks, and can choose the wrong order."], "structure": {"cell": {"a": 8.854, "b": 9.872, "c": 5.708}, "sites": [["V", "16b", 0.1202, 0.0763, 0], ["Cr", "16b", 0.1205, 0.0757, 0.4949], ["C", "16b", 0.0003, 0.2468, 0.4982]], "relaxed_in": "r²SCAN", "starting_structure": "a calculated one from the Alexandria database"}, "values": {"is_altermagnet": true, "largest_spin_moment_within_a_sphere_μB": 1.31, "wave_type": "d", "mean_splitting_in_the_top_1_eV_of_filled_states_eV": 0.062, "mean_splitting_in_the_bottom_1_eV_of_empty_states_eV": 0.05, "largest_splitting_in_those_filled_states_eV": 0.535, "largest_spin_polarisation_of_a_current_percent": 23, "is_clearly_below_other_sorts_of_order": null, "best_other_order_less_best_altermagnet_meV_per_magnetic_atom": 4.6}, "ground_state": {"method": "r²SCAN", "program": "dft", "energy_above_hull_meV_per_atom": 132, "magnetic_order": "antiferromagnetic"}, "notes_on_the_results": {"notes": ["In the calculated order, spins are opposed in all of the Cr–Cr pairs at 2.61 Å and in all at 2.81 Å. The real crystal's pattern can be another.", "It is an altermagnet, of d-wave type. No translation or inversion takes one spin's atoms to the other's, but a twofold rotation does. So the two spins' bands are split, with a sign that changes across two surfaces through Γ. Of the orders that were searched, the best that isn't an altermagnet lies 12 meV per Cr higher. That compares the best order of each sort on the structure and k-points of the search's rougher runs, and so leaves out what each gains by relaxing. An order that alternates from cell to cell is no altermagnet. For each of the 4 distinct ways to double the cell, the one that is most like this order was also run, with no atom moved from this order's own relaxed structure. The lowest of those, which alternates across the (010) planes, lies 4.6 meV per Cr higher. The energy that is given for the best other order counts the lowest of the doubled cells too.", "The splittings leave out spin–orbit coupling, and are between each band and the same band of the other spin at its k-point. A mean splitting is over a mesh of 1,009 k-points that is skewed to keep off the planes where symmetry allows no splitting. The largest splitting found in the top 1 eV of the filled states is 0.54 eV, between −0.88 and −0.35 eV from the Fermi level, at the zone-boundary point k = (0.5, 0.5, 0.5). Bands are paired in order of energy, which understates a splitting where they cross. By BoltzTraP2, at 300 K and with one relaxation time for both spins, a current is polarised by up to 23%, one way roughly along [0 1 2] and the other way roughly along [0 1 −2]. Here k is in the reciprocal axes of the conventional cell."]}, "run_times": {"this_property": ["r²SCAN single point with band energies (12 atoms, 720 k-points, bands at 504 k-points, spin-polarised): 60 s on 16 vCPUs (AMD EPYC).", "BoltzTraP2, band interpolation and Boltzmann transport for one spin (12 atoms, 8 bands, 528 irreducible k-points): 5 s on 16 vCPUs (AMD EPYC).", "r²SCAN single point, 5 runs (spin-polarised): from 17 s (12 atoms, 360 k-points) to 81 s (24 atoms, 180 k-points) on 16 vCPUs, summing to 2.8 min.", "Together these used 63 vCPU-minutes."]}}